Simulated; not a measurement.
{"formula": "LiNbO2", "space_group": "P6_3/mmc", "property": "phonon-limited carrier mobility", "of": {"carriers": "holes"}, "method": {"name": "Iterated Boltzmann equation with all phonons and electron–phonon matrix elements in PBEsol at the structure given, dipoles and quadrupoles included, on bands that our own script fitted to HSE06's, without spin–orbit coupling", "program": "ABINIT 10.8.3, and our DFT code for HSE06's bands", "known_error": "It leaves out defects, dopants, polarons and two-phonon scattering, and in our tests ten mobilities of crystals without oxygen came out 0.7 to 3.2 times those measured, and those of KTaO₃'s and anatase's electrons, which lie in bands of d states, five and eight times."}, "notes": ["The conductivity mass is the harmonic mean over three axes.", "Values without an axis are means over directions.", "The acoustic phonons' share is that of the resistivity's mean over directions, on the coarser mesh of wavevectors.", "The remaining notes are on the crystal's structure and ground state.", "The gap in r²SCAN is typically 20 to 30% too narrow, by our tests."], "structure": {"cell": {"a": 2.903, "c": 10.436}, "sites": [["Li", "2a", 0, 0, 0], ["Nb", "2c", "1/3", "2/3", 0.25], ["O", "4f", "1/3", "2/3", 0.6232]], "relaxed_in": "r²SCAN", "starting_structure": "a measured one from the Crystallography Open Database"}, "values": {"drift_mobility_300K_cm2_per_V_s": 110, "drift_mobility_by_axis_300K_cm2_per_V_s": {"a": 140, "c": 52}, "weighted_mobility_300K_cm2_per_V_s": 74, "diffusion_coefficient_300K_cm2_per_s": 2.8, "momentum_relaxation_time_300K_fs": 43, "acoustic_branches_share_of_resistance_to_nearest_5_percent": 5, "conductivity_mass_300K_in_electron_masses": 0.68, "conductivity_mass_by_axis_300K_in_electron_masses": {"a": 0.52, "c": 1.9}, "density_of_states_mass_of_all_valleys_300K_in_electron_masses": 0.76, "effective_density_of_states_300K_1e19_per_cm3": 1.7, "modelled_seebeck_coefficient_at_1e18_per_cm3_300K_microvolt_per_K": 400, "modelled_highest_power_factor_300K_microwatt_per_cm_K2": 7.5, "electronic_permittivity": 7.5, "static_permittivity": 14.0, "highest_phonon_energy_meV": 87}, "ground_state": {"method": "r²SCAN", "program": "our DFT code", "energy_above_hull_meV_per_atom": 0, "magnetic_order": "none"}, "notes_on_the_results": {"notes": ["The holes lie in one valley at Γ. The band's next maximum is 0.59 eV further from the gap, in two valleys at K.", "The permittivities are PBEsol's, with its gap widened by 0.77 eV, as much as HSE06 widens it between PBEsol's edges. 1/ε∞ − 1/ε₀, together with the polar phonons' energy, sets how strongly those of long wavelength scatter. At shorter wavelengths the scattering keeps more of PBEsol's own screening.", "The Seebeck coefficient and the power factor are from a model with these carriers alone, in which the conductivity is a power of the energy, fitted to the Boltzmann equation's solution. The power factor is the highest within the doping that the model covers, at about 2 × 10¹⁹ per cm³. The model leaves out scattering by dopants, screening by their carriers, and phonon drag. In our tests on 19 samples of seven crystals, within the doping that it covers, it gave 0.3 to 1.4 times the measured Seebeck coefficients, and typically 0.8 times. It gave 1.2 to 6 times four measured power factors. With a third as many wavevectors the power factor is 14% higher.", "With PBEsol's own bands (conductivity mass 0.71 mₑ) and electronic permittivity (8.6), the mobility would be about the same. With a third as many wavevectors for the carriers, the mobility is 7% higher. That is for the mean. The coarser mesh gives 150 in the basal plane and 57 along c."]}, "run_times": {"this_property": ["ABINIT, PBEsol search for band valleys with its ground state (8 atoms): 2.2 min on 32 vCPUs (AMD EPYC).", "ABINIT, PBEsol DFPT electron–phonon coupling with its ground state and iterative Boltzmann mobilities (8 atoms, 72-point q-mesh, k-meshes up to 90×90×10 near the band edge): 47 min on 60 vCPUs (Intel Xeon)."]}}